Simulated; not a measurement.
{"material": "amorphous Ni₅₉P₁₈Fe₁₇Co₆", "nominal_atomic_percent": {"Co": 6.0, "Fe": 17.0, "Ni": 59.0, "P": 18.0}, "how_its_cells_were_made": "The learned potential PET-OMat-S 1.0 cooled 4 melts of about 100 atoms (starting temperature 1600 to 1800 K) at 18 to 20 K/ps, with its pressure corrected to DFT's, to 45% of their starting temperature, and then to 300 K in a few ps. VASP, in r²SCAN at one k-point, with collinear spin from a ferromagnetic start, then relaxed each glass's atoms and volume at 0 K. So fast a quench leaves more disorder than a real glass has, and the composition may really crystallise or unmix.", "cell": "Number 2 of 4. One cell's values scatter about the glass's.", "atoms_in_the_cell": {"Co": 6, "Fe": 17, "Ni": 59, "P": 18}, "structure": {"method": "A learned potential's quench, relaxed in r²SCAN by VASP.", "cubic_cell_side_angstrom": 10.353, "positions_angstrom": {"Co": [[8.48, 4.9, 3.87], [4.73, 4.96, 9.12], [6.55, 9.97, 9.78], [0.43, 5.8, 8.48], [0.66, 8.89, 5.36], [9.72, 7.74, 1.5]], "Fe": [[8.65, 8.74, 3.61], [6.84, 0.1, 3.48], [7.84, 2.6, 3.69], [2.21, 8.39, 7.99], [2.52, 7.89, 4.02], [6.46, 4.65, 7.6], [3.88, 6.48, 7.25], [4.89, 1.21, 10.12], [3.93, 2.23, 1.89], [0.54, 9.47, 2.94], [6.53, 8.07, 2.16], [6.02, 0.44, 7.62], [3.46, 6.89, 9.62], [2.75, 9.92, 1.94], [8.01, 6.09, 1.96], [8.87, 7.68, 5.78], [9.85, 2.22, 6.45]], "Ni": [[3.8, 7.75, 1.51], [3.96, 4.18, 6.92], [6.68, 1.71, 1.71], [1.3, 1.46, 2.64], [1.64, 6.66, 6.05], [9.15, 1.17, 2.44], [1.66, 8.64, 0.07], [3.43, 8.73, 6.02], [1.51, 0.58, 6.59], [0.06, 0.0, 0.55], [3.73, 9.55, 9.87], [5.22, 10.02, 1.53], [2.52, 2.38, 8.2], [0.2, 1.73, 8.93], [9.96, 5.08, 6.17], [8.43, 1.54, 0.03], [2.4, 4.68, 9.12], [6.33, 6.98, 6.56], [5.73, 3.46, 0.31], [5.07, 2.59, 8.26], [10.2, 4.02, 10.12], [6.4, 4.27, 2.47], [7.91, 3.5, 5.89], [5.41, 2.41, 4.01], [10.15, 9.76, 7.76], [4.91, 0.26, 5.46], [7.69, 8.8, 7.85], [5.85, 4.77, 5.01], [4.89, 6.31, 3.1], [7.25, 1.25, 5.63], [3.45, 2.06, 5.83], [3.85, 4.86, 1.13], [0.12, 7.0, 3.79], [8.55, 3.53, 1.59], [1.69, 3.76, 6.06], [7.03, 6.95, 4.18], [3.36, 5.4, 4.9], [7.7, 7.7, 10.31], [8.42, 6.3, 7.96], [2.2, 1.31, 0.26], [7.56, 4.94, 9.98], [6.12, 6.74, 8.83], [8.1, 9.7, 1.43], [2.58, 0.01, 4.4], [2.3, 5.76, 2.69], [6.76, 9.11, 5.51], [10.21, 3.18, 4.06], [4.83, 8.79, 3.73], [5.8, 6.15, 0.79], [8.79, 3.69, 8.15], [2.38, 3.47, 3.65], [10.31, 5.05, 2.24], [1.3, 6.12, 0.42], [1.78, 3.6, 1.24], [8.29, 1.08, 7.99], [3.7, 0.3, 7.64], [9.96, 7.99, 9.38], [9.88, 0.66, 4.63], [5.03, 8.65, 7.99]], "P": [[1.46, 1.84, 4.83], [8.66, 10.01, 6.12], [1.78, 0.14, 8.84], [5.43, 8.21, 0.0], [4.74, 7.13, 5.13], [8.73, 9.78, 9.59], [0.07, 2.22, 0.95], [0.12, 7.54, 7.3], [1.55, 7.64, 1.96], [7.11, 2.75, 9.15], [3.5, 3.12, 10.12], [1.02, 5.11, 4.41], [0.68, 3.71, 7.99], [4.43, 0.59, 3.36], [5.66, 2.78, 6.15], [4.35, 4.21, 3.23], [7.85, 5.65, 5.87], [9.42, 6.07, 10.25]]}}, "density": {"method": "The volume that VASP's r²SCAN gave after the learned potential's quench.", "known_error": "Against 31 measured amorphous metals it was 3% high on average, and its root-mean-square error in a change was 9%.", "g_per_cm3": 7.97}}